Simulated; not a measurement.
{"formula": "Al2BiSb", "space_group": "I-42d", "property": "point defect", "of": {"defect": "Fe on Al's site"}, "method": {"name": "r²SCAN+rVV10 supercell at one k-point, searched from several starting structures in PBEsol, corrected for its size, and set against HSE06's band edges", "program": "VASP 6.6.1, with our DFT code for the band edges and the permittivity, and pydefect 0.10.1 for the correction", "known_error": "Twenty-nine levels of Ti to Cu, nearly all in tetrahedral semiconductors, were 0.2 eV from measured ones on average, but both in gaps of over 3.5 eV were 0.8 too high; formation energies were 0.5 eV off for Schottky and Frenkel pairs, nearly all in halides, and a like calculation of neutral oxygen vacancies was 0.8 eV off."}, "notes": ["Charges from +1 to −3 were calculated, in a supercell of 48 atoms whose images lie 11.7 Å apart. There, at one mean-value k-point, away from Γ, VASP relaxed 23 defect structures with PBEsol, and then, with r²SCAN+rVV10, the best at each charge that the defect held. A relaxation stops, often at its first step in the second functional, once it is predicted to gain under 4 meV more in the first or 8 meV in the second, and that gain is counted. One that runs out of steps may have up to 50 meV left. The size correction (after Kumagai and Oba) uses a static permittivity of 13.4.", "Where Fe has a partly filled d or f shell, its levels are less sure, since r²SCAN misplaces such a shell.", "Only the nearest neighbours are listed, so longer bonds may be left out.", "The remaining notes are on the crystal's structure and ground state.", "The ground state's two gaps alone don't show whether spin–orbit coupling has inverted the bands.", "Without spin–orbit coupling, the gap in r²SCAN+rVV10 of a compound of Pb, Bi or Po can be far wider than the real one, as it is in PbTe and Bi₂Te₃.", "With spin–orbit coupling a gap in r²SCAN+rVV10 is usually too narrow, unless the bands are inverted, so it needn't be nearer the real one than the gap without."], "caution": "Some of these results are doubtful; see the notes after them.", "values": {"host_band_gap_eV": 1.26, "stable_charges": [0, -1], "transition_levels": [{"charges": "0/-1", "above_valence_band_eV": 0.58, "below_conduction_band_eV": 0.68}], "formation_energy_with_fermi_level_at_valence_band_top_eV": {"0": 2.6, "-1": 3.19, "-2": 4.56}, "formation_energy_with_fermi_level_in_mid_gap_eV": 2.55, "growth_for_these_energies": {"favours_the_defect": "most", "chemical_potentials_from_elements_at_0_K_eV": {"Fe": -0.91, "Al": 0.0}, "in_equilibrium_with": ["the phases into which the crystal would decompose, in its place", "elemental Al", "solid Fe₄Al₁₃ from the Materials Project"]}, "unpaired_electrons": {"0": 5, "-1": 4}, "capture_of_a_carrier": {"charge_before": 0, "captures": "electron", "zero_phonon_line_eV": 0.68, "relaxation_energy_eV": 0.07, "mean_phonon_energy_meV": null, "huang_rhys_factor": null, "classical_barrier_to_nonradiative_capture_eV": null, "emission_peak_if_radiative_eV": 0.61, "emission_width_at_300_K_eV": 0.14}}, "structure": {"cell": {"a": 6.247, "c": 12.489}, "sites": [["Al", "8d", 0.2591, 0.25, 0.125], ["Bi", "4a", 0, 0, 0], ["Sb", "4b", 0, 0, 0.5]], "relaxed_in": "r²SCAN+rVV10", "starting_structure": "a calculated one from the Alexandria database"}, "ground_state": {"method": "r²SCAN+rVV10", "program": "our DFT code", "energy_above_hull_meV_per_atom": 14, "magnetic_order": "none"}, "notes_on_the_results": {"notes": ["Aligned by the mean electrostatic potential, HSE06's valence-band top lies 0.19 eV below r²SCAN+rVV10's, and its conduction-band bottom 0.01 eV below r²SCAN+rVV10's, whose gap is 1.08 eV with the supercell's settings. These values leave out spin–orbit coupling, which narrows the ground state's gap by 0.39 eV. Unless it is said below, a deep level stays put while those edges move, so its depth changes by that edge's shift.", "At a charge of −1, with four unpaired electrons and 94% of the atoms' spin on one Fe, it has 2 Sb at 2.60 Å and 2 Bi at 2.68 Å, where Al had 2 Sb at 2.67 Å and 2 Bi at 2.74 Å. At a charge of 0, with five unpaired electrons and 84% of the atoms' spin on one Fe, it has 2 Sb at 2.61 Å and 2 Bi at 2.69 Å, where Al had 2 Sb at 2.67 Å and 2 Bi at 2.74 Å.", "These energies put the crystal 14 meV per atom above its competing phases of other formulas, which is within the functional's error, so it is taken as level with them, which narrows the chemical potentials' range or fixes them.", "At a charge of 0 the defect can capture an electron from the conduction-band bottom, which frees 0.68 eV. The atoms then move, by 1.2 amu^½ Å in mass-weighted distance, and give 0.07 eV to phonons, so the emission peaks at 0.61 eV. Of that relaxation, 0.02 eV is the correction for the cell's size, mostly for the ions' polarisation beyond it. The motion and its forces are only those within the cell. They relax too little within the cell for the phonons' energy to be told from noise, but by a classical estimate the band is 0.14 eV wide at half its height at 300 K. As it came, that energy is 32 meV, for a Huang–Rhys factor of 2.2, which is only for information. The two states' parabolas cross 1.3 eV up, which is the classical barrier to capture without light. Any error in HSE06's gap passes into these energies. This isn't the light of a transition within Fe's own d or f shells, which wasn't calculated. With so little relaxation the barrier can't be told from noise either. In our tests in GaN, this method's emission peaks were 0.15 to 0.9 eV too low."]}, "run_times": {"this_property": ["Our DFT code, r²SCAN single point, 2 runs (8 atoms): 5 s (36 k-points) and 8 s (147 k-points) on 4 vCPUs (AMD EPYC).", "Our DFT code, r²SCAN single point with band energies, 2 runs (8 atoms, 36 k-points): 6 s (bands at 14 k-points) and 10 s (bands at 49 k-points) on 4 vCPUs (AMD EPYC).", "Our DFT code, HSE06 single point with band energies (8 atoms, 75 k-points, bands at 3 k-points): 60 s on 16 vCPUs (AMD EPYC).", "Our DFT code, r²SCAN single point with band energies (8 atoms, 75 k-points, bands at 4 k-points): 6 s on 4 vCPUs (AMD EPYC).", "Our DFT code, r²SCAN DFPT Γ-point phonons, permittivity and Born charges with their ground state (8 atoms, 5×5×5 k-mesh, 9×9×9 k-mesh for the density and further k-points of its own for the field's response): 75 s on 16 vCPUs (AMD EPYC).", "pydefect, finite-size charge corrections, 25 runs: 2 to 4 s each on 4 vCPUs, summing to 57 s.", "Its runs, timed or not, include those on the perfect crystal, and any on an element, but not those behind its hull of competing phases."]}}